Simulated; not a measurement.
{"formula": "Fe2CoSi", "space_group": "F-43m", "property": "a calculation that gave no result", "of": "relaxed structure and ground state", "method": {"name": "r²SCAN-L", "program": "VASP 6.6.1", "in_general": "The crystal is relaxed with density functional theory in VASP, a plane-wave PAW code, using r²SCAN-L, a meta-GGA functional that takes the density's Laplacian in place of the orbitals' kinetic energy, with spin. DFT starts from a learned potential's guess (PET-MAD or PET-OMat) where that lies near the starting structure, and from the starting structure too where the guess goes far. A few collinear magnetic orders are tried wherever a moment survives, and the relaxation keeps the starting symmetry unless such an order lowers it. All this is at 0 K, for perfectly ordered crystals, without zero-point energy, spin–orbit coupling, a Hubbard U or long-range dispersion forces. VASP gives the energies, forces and stresses, and our own optimiser moves the atoms and the cell, with the stress corrected for the finite cutoff. With moments it converges badly in VASP at these settings. In our tests on 16 small magnets a tenth of its runs failed, and only four crystals had a result after four or more hours on 16 CPUs. Four elements that it doesn't take here converged in it to energies that seem too low by over 0.1 eV per atom, and a compound could do the same."}, "notes": ["Its times may leave out other runs that it had begun."], "structure": {"relaxed_in": null, "starting_structure": "a calculated one from the Materials Project", "before_relaxation": {"space_group": "F-43m", "cell": {"a": 5.559}, "sites": [["Fe", "4a", 0, 0, 0], ["Fe", "4c", 0.25, 0.25, 0.25], ["Co", "4b", 0.5, 0.5, 0.5], ["Si", "4d", 0.75, 0.75, 0.75]]}}, "notes_on_the_results": {"notes": ["The electrons settled in another state when the bands were calculated."]}, "run_times": {"this_calculation": ["The learned potential PET-OMat, first guess at the structure, which DFT may not use (4 atoms): 11 s on 4 vCPUs (AMD EPYC).", "VASP, r²SCAN-L single point, 17 runs (light settings): from 52 s (4 atoms, 8×8×8 k-mesh) to 37 min (8 atoms, 256 k-points, spin-polarised) on 4 vCPUs, summing to 2.8 h.", "VASP, r²SCAN-L single point, 3 runs (spin-polarised): from 23 min (8 atoms, 500 k-points) to 43 min (16 atoms, 128 k-points, light settings) on 16 vCPUs (AMD EPYC), summing to 93 min.", "The learned potential PET-OMat, finite-difference Hessian to precondition DFT's relaxation, 7 runs: from 7 s to 9 s (both of those: 8 atoms) on 4 vCPUs, summing to 59 s.", "VASP, r²SCAN-L relaxation (4 atoms, 432 k-points, spin-polarised, 3 steps): 24 min on 4 vCPUs (AMD EPYC).", "VASP, r²SCAN-L relaxation, 6 runs (spin-polarised): from 27 min (8 atoms, 256 k-points, 5 steps) to 97 min (8 atoms, 256 k-points, 12 steps) on 16 vCPUs, summing to 4.7 h.", "VASP, r²SCAN-L single point with band energies, 3 runs (4 atoms, 14×14×14 k-mesh, bands at 119 k-points, spin-polarised): 15 to 36 min each on 16 vCPUs (AMD EPYC), summing to 70 min.", "Together these used 132 vCPU-hours."]}}